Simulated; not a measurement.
{"formula": "Cu2CdGeTe2Se2", "space_group": "Fmm2", "property": "point defect", "of": {"defect": "Al on Ge's site"}, "method": {"name": "HSE06 supercell at one k-point, with the atoms held where r²SCAN+rVV10 left them after a search in PBEsol, and corrected for its size", "program": "VASP 6.6.1, with our DFT code for the band gap and the permittivities, and pydefect 0.10.1 for the correction", "known_error": "Only two deep acceptors' levels were checked, which were 0.06 and 0.13 eV deeper than measured; those tests had no host whose gap r²SCAN closes."}, "notes": ["Charges from +1 to −1 were calculated, in a supercell of 48 atoms whose images lie 11.0 Å apart. There, at one mean-value k-point, away from Γ, VASP relaxed eight defect structures with PBEsol, and then, with r²SCAN+rVV10, the best at each charge that the defect held. A relaxation stops, often at its first step in the second functional, once it is predicted to gain under 4 meV more in the first or 8 meV in the second, and that gain is counted. One that runs out of steps may have up to 50 meV left. The size correction (after Kumagai and Oba) uses a static permittivity of 12.8 to 13.6 by axis, from our DFT code's perturbation theory with r²SCAN. That functional gives this crystal a direct gap of only 0.06 eV, so the permittivity is a rough one, from a coarse k-mesh that avoids the points of high symmetry.", "A shallow level's depth isn't the hybrid's own, since the model takes its mass and permittivity from the study in r²SCAN.", "The remaining notes are on the crystal's structure and ground state.", "r²SCAN+rVV10 puts Cu's and Ag's filled d levels too high, so such a compound's gap is typically 0.6 to 1.1 eV too narrow, and can close."], "caution": "Some of these results are doubtful; see the notes after them.", "structure": {"cell": {"a": 8.407, "b": 8.452, "c": 11.439}, "sites": [["Cu", "8b", 0.25, 0.25, 0], ["Cd", "4a", 0, 0, 0.2255], ["Ge", "4a", 0, 0, 0.732], ["Te", "8c", 0, 0.2381, 0.8752], ["Se", "8d", 0.2285, 0, 0.6016]], "relaxed_in": "r²SCAN+rVV10", "starting_structure": "a calculated one from the Open Quantum Materials Database"}, "values": {"host_band_gap_eV": 0.61, "stable_charges": [0, -1], "transition_levels": [{"charges": "0/-1", "above_valence_band_eV": 0.03, "below_conduction_band_eV": 0.58, "kind": "shallow acceptor"}]}, "ground_state": {"method": "r²SCAN+rVV10", "program": "our DFT code", "energy_above_hull_meV_per_atom": 30, "magnetic_order": "none"}, "notes_on_the_results": {"notes": ["VASP then ran HSE06 on two of the defect's structures and on the perfect cell, with the atoms held. Those are the states that were stable in r²SCAN or might become so, and the hybrid hasn't tested any other charge. The valence-band top is the perfect cell's highest level, moved by r²SCAN's step from its k-point to the true top, and the gap of 0.6 eV is HSE06's by our DFT code. Spin–orbit coupling is left out, and may narrow that gap by up to a few tenths of an eV.", "As the Fermi level rises through the gap, the defect's charge goes from 0 to −1. (0/−1) is shallow: no deeper state of its hole was found, and a hydrogen-like model with a calculated band mass of 0.39 free-electron masses binds it by roughly 0.03 eV. No positive state was found to be stable in the gap.", "Counting from the valence-band top, the study from r²SCAN+rVV10's energies, in the same gap, has (0/−1) shallow, about 0.03 eV from the valence-band top by a hydrogen-like model.", "At a charge of −1, it has 2 Se at 2.40 Å and 2 Te at 2.58 Å, where Ge had 2 Se at 2.43 Å and 2 Te at 2.59 Å.", "In HSE06 some of the charge is in a band at a charge of 0, so that state is left out.", "These further numbers aren't settled. A state at a charge of 0 isn't counted, since some of the charge is in a band. If it is counted, then by HSE06's own states, at 0 and −1, (0/−1) lies 0.04 eV above the valence-band top. The energy of so spread a hole depends on the cell. At its one k-point, the perfect crystal's highest filled level lies 0.23 eV below the valence-band top, and the hole gains up to 0.11 eV by exchange with itself.", "With so narrow a gap in r²SCAN the bands are far from parabolic, so the band mass is rough, and so is a shallow level's depth. Only the nearest neighbours are listed, so longer bonds may be left out.", "In r²SCAN+rVV10 the crystal's bands meet or nearly do, so its step to the valence-band top is rough."]}, "run_times": {"this_property": ["Our DFT code, r²SCAN single point, 2 runs (8 atoms): 12 s (4×4×4 k-mesh) and 37 s (432 k-points) on 4 vCPUs (AMD EPYC).", "Our DFT code, r²SCAN single point with band energies (8 atoms, 245 k-points, bands at 183 k-points): 16 s on 16 vCPUs (AMD EPYC).", "Our DFT code, r²SCAN single point with band energies, 3 runs (8 atoms): from 17 s (5×5×5 k-mesh, bands at 4 k-points) to 25 s (245 k-points, bands at 4 k-points) on 4 vCPUs (AMD EPYC), summing to 64 s.", "Our DFT code, HSE06 single point with band energies, 2 runs (8 atoms, 75 k-points): 90 s (bands at 4 k-points) and 1.7 min (bands at 3 k-points) on 16 vCPUs (AMD EPYC).", "Our DFT code, HSE06 single point (8 atoms, 75 k-points): 66 s on 16 vCPUs (AMD EPYC).", "Our DFT code, r²SCAN DFPT permittivity and Born charges with their ground state (8 atoms, 45 k-points): 14 min on 4 vCPUs (AMD EPYC).", "Our DFT code, r²SCAN DFPT Γ-point phonons with their ground state (8 atoms, 45 k-points): 14 min on 16 vCPUs (AMD EPYC).", "pydefect, finite-size charge corrections, 8 runs: 2 s each on 4 vCPUs, summing to 16 s.", "Its runs, timed or not, include those on the perfect crystal, and the semilocal search for the defect's structures."]}}